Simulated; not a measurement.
{"formula": "Cs3MnBr7", "space_group": "P4/mbm", "property": "refractive index and optical absorption", "method": {"name": "r²SCAN+U+rVV10 by independent particles, moved to HSE06's gap, without excitons, local fields, phonons or spin–orbit coupling", "program": "dft", "known_error": "We have no test on magnets, and in our tests on 54 other crystals with direct gaps over 1.2 eV, it missed the refractive index measured below the gap by 3% on average."}, "notes": ["HSE06 can hold up moments and open a false gap in a compound that is really a metal, as many with one d electron or a mixed valence are.", "The onsets share the error of HSE06's gap. In our tests on 44 magnetic insulators of 3d metals, HSE06 missed the measured gap, mostly an edge of absorption, by 0.7 eV on average, and was usually too wide.", "The remaining notes are on the crystal's structure and ground state.", "In our tests on five chlorides and bromides, the gap in r²SCAN with a U was up to 1.5 eV too narrow.", "r²SCAN+U+rVV10 can choose the wrong magnetic order, or give one to a crystal that really has none."], "caution": "Some of these results are doubtful; see the notes after them.", "values": {"refractive_index_at_long_wavelengths": 2.21, "electronic_permittivity": 4.87, "refractive_index_at_589_nm": 1.82, "refractive_index_at_589_nm_by_polarisation": {"across c": 1.58, "along c": 2.28}, "birefringence_at_long_wavelengths": 0.044, "birefringence_at_589_nm": 0.699, "abbe_number": null, "onset_of_direct_absorption_at_1_per_μm_eV": 1.22, "onset_above_band_gap_eV": 0.1, "onset_of_direct_absorption_at_10_per_μm_eV": 1.42, "direct_absorption_at_589_nm_per_μm": 25, "efficiency_of_an_ideal_solar_cell_0.5_μm_thick_by_direct_absorption_percent": 28.9}, "structure": {"cell": {"a": 10.298, "c": 7.451}, "sites": [["Cs", "2a", 0, 0, 0], ["Cs", "4h", 0.1763, 0.6763, 0.5], ["Mn", "2d", 0, 0.5, 0], ["Br", "2b", 0, 0, 0.5], ["Br", "4g", 0.1698, 0.6698, 0], ["Br", "8k", 0.3806, 0.8806, 0.2358]], "relaxed_in": "r²SCAN+U+rVV10 (U = 1.7 eV on Mn)", "starting_structure": "a calculated one from the Alexandria database"}, "ground_state": {"method": "r²SCAN+U+rVV10", "program": "dft", "energy_above_hull_meV_per_atom": 67, "magnetic_order": "ferromagnetic"}, "notes_on_the_results": {"notes": ["Every transition is moved up by 0.68 eV, which makes the least direct gap 1.21 eV, as in HSE06. The band gap in HSE06 is 1.12 eV, and without phonons nothing is absorbed between the two.", "The transition across r²SCAN+U+rVV10's least direct gap, at A, is weak: its Kane energy 2|p|²/m is 0.03 eV, as a mean over polarisations (0.05 across c and 0.00 along c). Several states lie at each end, and the Kane energy is summed over those at one end. The first transition at that point whose mean Kane energy is 1 eV or more lies 0.70 eV higher.", "Some polarisation reaches 1 per μm at 1.21 eV, and at 1.32 eV all of them do, a spread of 0.10 eV. By axis, it is first reached at 1.21 eV across c and 1.32 eV along c.", "Up to 8 eV, the mean ε₂, smoothed by 0.1 eV, has peaks of 6.0 at 1.9 eV, 4.3 at 4.1 eV and 1.8 at 6.7 eV.", "Light of 589 nm lies above the direct gap, so the index there is the real part of a complex one, which we haven't tested and which can change fast with the wavelength. The mean index doesn't rise from 656 nm to 486, where it is 2.55 and 1.58, so it has no Abbe number.", "Sunlight (AM1.5G) offers 43.7 mA/cm² above the band gap of 1.12 eV, of which a film 500 nm thick on a mirror, with no reflection at its front, absorbs 38.0 by direct transitions. With only the radiative loss of a perfect absorber with that gap, a film's efficiency would be 28.9%. That is as uncertain as the absorption near the edge.", "The shift exceeds the gap that it corrects, so the strength of the absorption near the edge is uncertain. Where that absorption is strong, the index is uncertain too, even at long wavelengths. In a magnet one shift for all transitions is crude, and those within an ion's own shell, which colour many such crystals, are missing."]}, "run_times": {"this_property": ["HSE06 single point with band energies (22 atoms, 8 k-points, bands at 3 k-points, spin-polarised): 64 s on 32 vCPUs (Intel Xeon).", "r²SCAN+U+rVV10 single point with independent-particle optics (22 atoms, 72 k-points, 36-point k-mesh for the optics, 238 bands, k·p interpolation between the k-points, spin-polarised): 59 s on 16 vCPUs (AMD EPYC).", "r²SCAN+U+rVV10 single point with independent-particle optics (22 atoms, 72 k-points, 1 k-point for the optics, 47 empty bands, spin-polarised): 45 s on 16 vCPUs (AMD EPYC).", "Together these used 62 vCPU-minutes."]}}